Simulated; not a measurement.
{"formula": "C4H10K2O12P4Zn2", "space_group": "P-1", "property": "band gap", "method": {"name": "HSE06, without phonons or spin–orbit coupling, but for the values that name the coupling", "program": "dft"}, "values": {"band_gap_eV": 6.72, "gap_type": "direct", "valence_top_at": "Γ", "conduction_bottom_at": "Γ", "least_direct_gap_eV": 6.72, "band_gap_with_spin_orbit_eV": 6.72}, "structure": {"cell": {"a": 8.146, "b": 9.09, "c": 10.141, "alpha": 88.69, "beta": 81.85, "gamma": 88.61}, "sites": [["K", "2i", 0.2406, 0.4303, 0.4112], ["K", "2i", 0.2438, 0.0605, 0.9143], ["Zn", "2i", 0.2376, 0.7915, 0.1642], ["Zn", "2i", 0.257, 0.7, 0.665], ["H", "2i", 0.0736, 0.3674, 0.0715], ["H", "2i", 0.0924, 0.1205, 0.5628], ["H", "2i", 0.123, 0.881, 0.4379], ["H", "2i", 0.1375, 0.6049, 0.9394], ["H", "2i", 0.2696, 0.2874, 0.6972], ["H", "2i", 0.2933, 0.1712, 0.1978], ["H", "2i", 0.3276, 0.4764, 0.0807], ["H", "2i", 0.352, 0.0411, 0.4255], ["H", "2i", 0.4006, 0.393, 0.9271], ["H", "2i", 0.4389, 0.9558, 0.6455], ["C", "2i", 0.0127, 0.9521, 0.438], ["C", "2i", 0.0219, 0.5474, 0.9368], ["C", "2i", 0.4393, 0.4372, 0.0171], ["C", "2i", 0.4738, 0.9902, 0.4315], ["P", "2i", 0.0304, 0.0614, 0.2858], ["P", "2i", 0.0432, 0.4408, 0.7875], ["P", "2i", 0.4717, 0.8009, 0.3836], ["P", "2i", 0.4747, 0.7129, 0.8943], ["O", "2i", 0.0868, 0.9596, 0.1673], ["O", "2i", 0.1046, 0.5394, 0.666], ["O", "2i", 0.1295, 0.6133, 0.2297], ["O", "2i", 0.1447, 0.8792, 0.7275], ["O", "2i", 0.155, 0.1824, 0.2939], ["O", "2i", 0.166, 0.3143, 0.8051], ["O", "2i", 0.3167, 0.7735, 0.9742], ["O", "2i", 0.3422, 0.7151, 0.4755], ["O", "2i", 0.3526, 0.2635, 0.6039], ["O", "2i", 0.3961, 0.1612, 0.12], ["O", "2i", 0.4435, 0.8012, 0.238], ["O", "2i", 0.4484, 0.6589, 0.7573]], "relaxed_in": "r²SCAN+rVV10", "starting_structure": "a measured one from the Crystallography Open Database"}, "ground_state": {"method": "r²SCAN+rVV10", "program": "dft", "energy_above_hull_meV_per_atom": 26, "band_gap_eV": 5.53, "magnetic_order": "none"}, "notes_on_the_results": {"notes": ["Spin–orbit coupling doesn't change the gap in r²SCAN on this structure, and so is taken not to change HSE06's."], "on_the_method": {"known_error": "In our tests on 19 crystals other than halides to which it gave over 6 eV, HSE06 missed the measured gap, mostly an edge of absorption, by 0.65 eV on average, and was usually too narrow."}}, "run_times": {"this_property": ["HSE06 single point with band energies (68 atoms, 8 k-points, bands at 4 k-points): 31 s on 32 vCPUs (AMD EPYC).", "r²SCAN single point, 2 runs (68 atoms): 14 s (18 k-points) and 25 s (48 k-points) on 16 vCPUs (AMD EPYC).", "r²SCAN single point with band energies, 2 runs (68 atoms, 18 k-points): 18 s (bands at 7 k-points) and 60 s (bands at 82 k-points) on 16 vCPUs (AMD EPYC).", "r²SCAN+SOC single point with band energies (68 atoms, 18 k-points, with a search for the band edges over many further k-points): 61 s on 16 vCPUs (AMD EPYC).", "Together these used 64 vCPU-minutes.", "Of these, the runs added for a study of the band edges with spin–orbit coupling (methods run: r²SCAN, r²SCAN+SOC) used 47 vCPU-minutes.", "A calculation may also rest on runs that weren't added for it."]}}